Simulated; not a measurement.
{"formula": "CaInGa6", "space_group": "Pmm2", "property": "optical response and colour of a metal", "method": {"name": "r²SCAN", "program": "dft", "known_error": "In our tests on 21 metals, its reflectance near 633 nm missed the measured one by 4 percentage points in the median, but by 19 to 28 in copper, TiN and AuAl₂, and in an earlier test by 38 in VN."}, "notes": ["The spectrum is that of independent particles, without local fields or spin–orbit coupling. The free electrons' damping isn't calculated, but taken as 0.1 eV. The transitions between bands are smeared by 0.1 eV, and their lifetimes, which would smooth peaks and dips, are left out.", "A reflectance is a flat surface's at normal incidence, and the colour is that of its mirror reflection in daylight. They and ε are means over polarisations. The film is free-standing and has that mean ε, and the sunlight is AM1.5G. The sphere is far smaller than the wavelength, and a value for a range is a mean over photon energy.", "The lowest plasmon is taken as the first energy at which ε₁ rises through zero with an ε₂ under 2, or under 5 if that zero is sharp. The strongest peak of energy loss can lie far higher. Over 8 eV ε₁ often grazes zero, so the plasmon can be many eV wide, and another zero could have counted. Its energy hasn't been tested against measurement."], "values": {"unscreened_plasma_energy_of_free_electrons_eV": 5.59, "least_unscreened_plasma_energy_over_polarisations_eV": 4.13, "polarisation_of_plasmon_and_onset": "along b", "lowest_plasmon_eV": 12.92, "interband_onset_eV": null, "reflectance_percent": {"450 nm": 74, "550 nm": 76, "633 nm": 75, "650 nm": 75}, "permittivity_at_633_nm": {"ε1": -21, "ε2": 33}, "interband_ε2": {"0.5 eV": 118, "0.75 eV": 89, "1 eV": 89, "1.25 eV": 61, "1.5 eV": 49, "2 eV": 32, "3 eV": 15, "5 eV": 3.3}, "plasmonic_quality_−ε1/ε2_at_633_nm": 0.65, "colour_CIELAB": {"L*": 90, "a*": -1, "b*": 2, "C*": 2}, "sunlight_absorbed_by_an_opaque_piece_percent": 24, "daylight_through_a_10_nm_film_percent": 12, "width_of_hyperbolic_range_eV": 0.0, "absorption_of_a_small_sphere_in_water_um2_per_um3": {"400 to 700 nm": 8.1, "700 to 1350 nm": 2.2}, "mean_interband_ε2_from_800_to_2500_nm": 80}, "structure": {"cell": {"a": 4.028, "b": 5.909, "c": 6.924}, "sites": [["Ca", "1a", 0, 0, 0], ["In", "1d", 0.5, 0.5, 0.1059], ["Ga", "1b", 0, 0.5, 0.7808], ["Ga", "1c", 0.5, 0, 0.3424], ["Ga", "2g", 0, 0.2822, 0.4182], ["Ga", "2h", 0.5, 0.2221, 0.6936]], "relaxed_in": "r²SCAN", "starting_structure": "a calculated one from the Alexandria database"}, "ground_state": {"method": "r²SCAN", "program": "dft", "energy_above_hull_meV_per_atom": 90, "magnetic_order": "none"}, "notes_on_the_results": {"notes": ["The free electrons' plasma energy is 5.59 eV (6.1 along a, 6.2 along b and 4.1 along c). The plasmon is given for light polarised along b, where the crystal conducts best. With the transitions between bands, the lowest plasmon lies at 12.92 eV, where that polarisation's ε₁ rises through zero and ε₂, with the free electrons' part, is 0.11.", "Up to 8 eV, the mean ε₂ of the transitions between bands has a local peak of 120 at 0.5 eV. For light polarised along b, the ε₂ of the transitions between bands is already over 1 at 0.3 eV, the lowest energy that is looked at, so no onset is given. A clear window, in which it stays under 1 just above the plasmon, is looked for only where the plasmon lies under 5 eV.", "At 633 nm, by axis, ε is −20 + 33i along a, −31 + 26i along b and −13 + 41i along c. Depending on the polarisation, it reflects 73% along a, 81% along b and 70% along c, a contrast of 11 points.", "The absorption of a small sphere of it in water has no strong, clear peak between 0.5 and 5 eV, but rises to 69 μm² per μm³ by 5 eV. The sphere's plasmon needs ε₁ near −3.5 and a small ε₂.", "From 0.41 eV to 1.02 eV, ε₁ is negative for one polarisation and positive for another. But to count as hyperbolic it has to be larger in size than ε₂ in both, and no such range is 0.05 eV wide. Within that stretch it comes nearest at 0.76 eV, where ε is −61 + 81i along a, −51 + 119i along b and 31 + 85i along c."]}, "run_times": {"this_property": ["r²SCAN single point with independent-particle optics (8 atoms, 360 k-points, 180-point k-mesh for the optics, 106 bands, k·p interpolation between the k-points): 72 s on 4 vCPUs (AMD EPYC)."]}}